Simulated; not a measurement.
{"formula": "AgBiCo2F8", "space_group": "Cmmm", "property": "orbital make-up of the electronic states", "method": {"name": "r²SCAN+U (U = 2.3 eV on Co), with Löwdin's projections of the states", "program": "our DFT code", "known_error": "In our tests on eleven compounds of Cr to Ni, VASP's U, which acts on other orbitals than our DFT code's, gave the d states 1 to 9 points more of the valence edge, in one made the lowest empty state another band's, and moved the d states' centre up by up to 0.4 eV and the anion's p down by up to 0.6 in the five where those were compared, while another choice of orbitals often changes a share by 10 to 60% of itself."}, "notes": ["Our DFT code projects the states on free atoms' orbitals, made orthogonal by Löwdin's method, and our own script averages over energy, so counts and shares are approximate.", "A shell's centre is the mean energy of the middle 80% of its filled states, over all its element's atoms, and its marks are the means around their 10% and 90% points. Its count includes its share of the bonds, so a formally empty shell has one too.", "What a shell has below the lowest energy that is counted, as in the 2s bands of N, O and F, is left out, so its count can be short.", "Energies are from the valence-band top, and states are counted down to −12 eV, or −17 for Bi 6s. A shell may have gaps between its marks, so its centre is a mean and needn't be a level. Weight in a distant band can pull a mark far out, and the centre too.", "The U lowers the filled states of the shell that it acts on and raises the empty ones, so these figures depend on its size.", "The shares of the highest filled and the lowest empty state are means over any states that are degenerate with them. Those within 0.3 eV can differ, since a flatter band nearby can outweigh that state.", "The rest of the states lies in shells that aren't named, such as most elements' outer s, or in no orbital, as between the atoms. At the lowest empty state it is so large that the named shells are a poor description. Most metals' empty p shells aren't projected on, so their neighbours' counts and shares take in part of that weight.", "These states are calculated without spin–orbit coupling, which would split Bi 6p.", "The remaining notes are on the crystal's structure and ground state.", "In our tests on five chlorides and bromides, the gap in r²SCAN with a U was up to 1.5 eV too narrow. We have tested no fluoride, whose gap may be several eV too narrow.", "With spin–orbit coupling a gap in r²SCAN+U is usually too narrow, so it needn't be nearer the real one than the gap without.", "r²SCAN+U can choose the wrong magnetic order, or give one to a crystal that really has none."], "caution": "The crystal's structure or ground state is in some doubt; see the notes after the results.", "structure": {"cell": {"a": 7.213, "b": 7.367, "c": 6.58}, "sites": [["Ag", "2a", 0, 0, 0], ["Bi", "2d", 0, 0, 0.5], ["Co", "4l", 0, 0.5, 0.2427], ["F", "4g", 0.3249, 0, 0], ["F", "4h", 0.3184, 0, 0.5], ["F", "8n", 0, 0.2279, 0.2685]], "relaxed_in": "r²SCAN+U (U = 2.3 eV on Co)", "starting_structure": "a calculated one from the Alexandria database"}, "values": {"filled_shells": {"Ag 4d": {"electrons_per_atom": 9.9, "centre_eV": -1.05, "lower_mark_eV": -2.9, "upper_mark_eV": -0.2}, "Bi 6s": {"electrons_per_atom": 1.9, "centre_eV": -8.95, "lower_mark_eV": -10.8, "upper_mark_eV": -2.1}, "Bi 6p": {"electrons_per_atom": 0.9, "centre_eV": -5.92, "lower_mark_eV": -6.8, "upper_mark_eV": -3.4}, "Co 3d": {"electrons_per_atom": 7.1, "centre_eV": -2.78, "lower_mark_eV": -5.8, "upper_mark_eV": -0.8}, "F 2p": {"electrons_per_atom": 5.7, "centre_eV": -4.49, "lower_mark_eV": -6.2, "upper_mark_eV": -2.5}}, "shares_within_0.3_eV_of_the_valence_band_top_percent": {"Ag 4d": 68, "F 2p": 21, "Co 3d": 8, "the rest": 2}, "shares_within_0.3_eV_of_the_conduction_band_bottom_percent": {"Bi 6p": 41, "F 2p": 11, "Co 3d": 10, "Ag 4d": 2, "the rest": 36}, "shares_of_the_highest_filled_state_percent": {"Ag 4d": 68, "F 2p": 25, "Co 3d": 6, "the rest": 1}, "shares_of_the_lowest_empty_state_percent": {"Bi 6p": 38, "F 2p": 12, "Co 3d": 6, "Ag 4d": 2, "the rest": 42}}, "ground_state": {"method": "r²SCAN+U", "program": "our DFT code", "energy_above_hull_meV_per_atom": 89, "magnetic_order": "antiferromagnetic"}, "notes_on_the_results": {"notes": ["The remaining notes are on the crystal's structure and ground state.", "The electrons with a U may settle in several states, and this is the lowest that a search found in this cell."]}, "run_times": {"this_property": ["Our DFT code, r²SCAN+U single point with density of states (24 atoms, 4×4×4 k-mesh, 576-point k-mesh for the density of states, spin-polarised): 54 s on 16 vCPUs (AMD EPYC)."]}}